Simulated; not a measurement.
{"material": "amorphous SiO₂/largely crystalline HfO₂ with an oxide layer of 50% Ge and 50% Ti", "family": "dipole layers between amorphous silica and largely crystalline hafnia", "design": {"dopant": "Ge", "codopant": "Ti", "share": 50}, "added_cations_1e14_per_cm2": {"Ge": 3.63, "Ti": 3.63}, "method": "Learned potentials made this structure. NEP89 quenched the two films, and PET-MAD relaxed them, and then, with every mass set to 25 u, melted the middle of the stack at 5000 K, held it at 3200 K for 4.5 ps, cooled it to 1400 K in 9 ps and then to 100 K, and relaxed it. r²SCAN at 500 eV (PAW, Γ point, dipole correction) then relaxed it for up to 12 steps, towards 0.12 eV/Å. Atoms tagged 0 stayed where the potentials put them, and those tagged 2 moved as one body. The undoped stacks' and crystalline oxides' values were calculated beforehand in the DFT code, with the same PAW files. A threshold shift is the vacuum step of a blank, which is the same stack with a layer of HfO₂, less this stack's.", "check_against_measurements": "This method missed its check: for six elements, differences between mean shifts were 0.32 V off, where 0.25 was allowed and predicting no change gives 0.44. That supports a large change's direction, and not its size. The other quantities are unchecked. No measured shift was compared for Ge. Measured with Ti alone, in other stacks: about +0.25 V for 1 nm of its oxide (Maeng et al., Applied Physics Letters 96, 082905, 2010).", "limits": "There is no silicon channel, gate metal or fixed charge, and the layer was put at the interface by hand. The potentials have no explicit long-range electrostatics. PET-MAD's energies favour large dipoles more than r²SCAN's do, so it probably exaggerates differences between layers. The slab's free faces can set its gap. The melt's height is fixed by an assumed volume for each oxide, which the added thickness mostly repeats.", "note": "This is one small glass. Its step scatters from glass to glass by 0.6 to 1.2 V, depending on the layer, so only the mean of many is a prediction. A state's shares are as the DFT code divides it among the atoms, and another division would give other shares.", "zero_of_the_shifts": "The blank only adds HfO₂ to HfO₂, which should shift nothing, yet its vacuum step lies 0.26 ± 0.05 V from that of the stack with no layer, for an unknown cause. So the zero of these shifts is unsure by about that much, and those from the blank were mostly more negative than the measured ones. This layer's mean shift is negative from the blank and positive from the stack with no layer, so the calculation doesn't show which way it moves a threshold.", "threshold_shift_of_all_cells_V": {"mean": -0.12, "standard_error": 0.07, "cells": 124, "mean_from_the_stack_with_no_layer": 0.134}, "r2SCAN": {"vacuum_step_hafnia_less_silica_eV": 0.574, "slab_gap_eV": 2.129, "highest_filled_state_shares": {"O": 0.94, "Si": 0.0, "Hf": 0.05, "Ti": 0.0, "Ge": 0.0}, "lowest_empty_state_shares": {"O": 0.52, "Si": 0.48, "Hf": 0.0, "Ti": 0.0, "Ge": 0.0}, "threshold_shift_V": -2.162, "largest_force_left_eV_per_angstrom": 0.415, "dopants": {"Ge": {"effective_coordination_number": 4.42, "oxygen_bond_angstrom": 1.789, "share_of_its_oxygens_on_Si": 0.35, "share_of_its_oxygens_on_Hf": 0.53}, "Ti": {"effective_coordination_number": 4.14, "oxygen_bond_angstrom": 1.848, "share_of_its_oxygens_on_Si": 0.38, "share_of_its_oxygens_on_Hf": 0.44}}, "Si_O_Si_bridges": 43, "oxygens_on_one_Si": 10, "O_O_bonds": 0}, "structure_from_the_learned_potentials": {"cell_angstrom": [10.5, 10.5, 29.0], "elements": "O Si O O Si O O O O O O O Si Si O O Si Si O O Si O O O O O O Si Si O Si Si O Si Si Si O Si O O O Si Si O O O O O Si Si O O Si Si O O O O O O Si O O O O Si O O O O Si O O O O Hf O O Hf O O O O O O O Hf O O O O O O Hf O O O O Hf O O O Hf Hf O O Hf Hf O O O O O O O O Hf O Hf O Hf Hf O Hf O Hf O Hf O Hf Hf O Hf O O Hf O Hf Hf O O Hf O Hf O O Ti O Ti Ge O O O Ti O O O O Ti Ge Ge O O O O Ge O O", "tags": "111010100010011100000100100111111011000101011111000100100001010010110010122222112211112221212122112212111122211111121222122221212111212122211211111111111111111111111111", "positions_angstrom": [[0.712, 3.917, 12.303], [2.044, 8.182, 12.04], [10.434, 1.882, 10.683], [10.174, 3.996, 5.2], [4.284, 0.889, 10.37], [6.128, 1.006, 5.677], [5.742, 1.531, 10.204], [4.032, 7.667, 8.301], [0.287, 7.834, 7.515], [8.171, 8.088, 7.865], [4.704, 8.812, 14.779], [9.475, 1.37, 5.591], [5.433, 10.312, 6.572], [3.014, 3.204, 8.994], [9.906, 8.648, 9.818], [8.966, 10.39, 11.578], [9.619, 8.668, 8.265], [2.504, 10.096, 6.833], [2.319, 4.42, 5.578], [2.261, 8.677, 6.031], [0.765, 8.012, 5.971], [6.95, 7.044, 9.965], [1.303, 0.606, 6.46], [10.314, 9.224, 5.36], [6.939, 6.795, 15.697], [5.412, 8.695, 6.254], [7.575, 3.194, 5.501], [2.263, 6.405, 14.297], [3.215, 9.441, 14.514], [3.699, 1.389, 11.747], [7.371, 6.806, 11.545], [8.877, 1.364, 10.897], [2.009, 3.605, 10.093], [4.936, 7.294, 6.997], [4.291, 1.6, 13.277], [0.519, 3.389, 10.836], [6.409, 2.52, 7.804], [6.594, 1.3, 8.865], [6.242, 6.45, 7.444], [3.533, 1.73, 9.078], [8.523, 5.543, 8.423], [9.626, 8.913, 11.385], [10.264, 0.127, 6.244], [8.105, 1.23, 9.458], [1.09, 5.357, 14.688], [2.956, 9.205, 12.884], [7.71, 5.212, 11.567], [6.314, 7.245, 12.693], [9.132, 2.937, 5.908], [0.816, 5.0, 5.832], [6.099, 10.469, 8.055], [2.497, 8.029, 10.469], [6.217, 2.586, 6.179], [9.75, 4.507, 8.297], [2.15, 6.706, 12.686], [9.269, 3.171, 7.512], [0.504, 5.069, 7.43], [4.152, 6.164, 6.12], [0.719, 6.55, 5.267], [4.335, 9.806, 10.132], [3.755, 4.588, 6.351], [3.694, 5.712, 14.662], [2.544, 9.824, 8.425], [3.454, 4.271, 7.914], [0.543, 8.795, 12.123], [7.463, 6.754, 8.437], [5.77, 0.981, 13.512], [8.113, 2.441, 11.826], [3.888, 0.28, 6.431], [4.923, 3.544, 5.852], [3.362, 8.756, 9.334], [9.679, 10.195, 7.707], [9.558, 2.419, 18.344], [2.73, 2.448, 21.78], [0.005, 2.44, 21.975], [4.135, 7.69, 22.27], [2.763, 0.692, 23.731], [8.014, 0.692, 23.732], [10.22, 4.542, 18.112], [1.474, 7.572, 20.1], [10.498, 5.937, 21.98], [8.008, 4.191, 23.746], [1.069, 5.914, 17.96], [7.816, 1.788, 15.413], [2.997, 3.043, 15.883], [8.782, 6.178, 17.976], [9.382, 4.187, 22.271], [2.759, 4.189, 23.741], [0.324, 0.685, 23.79], [8.569, 7.723, 20.166], [2.722, 5.934, 21.783], [6.552, 4.134, 20.024], [7.972, 5.935, 21.785], [7.771, 5.888, 19.737], [7.981, 2.451, 21.785], [0.005, 9.435, 21.972], [7.133, 3.396, 17.807], [9.992, 7.909, 15.842], [1.472, 2.44, 23.363], [8.011, 7.688, 23.736], [8.798, 9.528, 17.928], [5.57, 7.695, 23.8], [5.024, 0.358, 18.366], [7.638, 3.702, 15.818], [7.403, 9.212, 15.037], [9.515, 4.167, 16.308], [4.135, 4.191, 22.27], [6.723, 2.443, 23.368], [5.251, 9.439, 21.979], [6.196, 8.883, 18.574], [9.121, 0.626, 20.098], [1.338, 3.916, 19.443], [1.006, 9.21, 18.103], [3.819, 4.218, 20.042], [3.791, 9.1, 18.154], [0.32, 7.688, 23.795], [5.227, 4.282, 18.448], [5.574, 0.691, 23.793], [9.386, 7.686, 22.268], [5.568, 4.191, 23.799], [7.824, 9.561, 19.676], [4.14, 0.693, 22.267], [2.759, 7.688, 23.738], [6.718, 5.94, 23.371], [5.256, 2.444, 21.978], [7.912, 2.552, 19.547], [5.248, 5.943, 21.984], [2.363, 9.261, 19.714], [2.729, 9.438, 21.782], [2.306, 5.846, 19.521], [10.464, 0.622, 18.311], [0.155, 0.22, 16.224], [1.471, 9.435, 23.363], [2.48, 10.043, 15.884], [7.981, 9.438, 21.783], [2.617, 2.348, 19.548], [0.317, 4.187, 23.797], [9.392, 0.687, 22.265], [6.721, 9.44, 23.365], [1.337, 0.626, 19.844], [9.141, 4.354, 19.999], [1.467, 5.935, 23.367], [6.682, 0.865, 19.372], [8.378, 7.815, 16.804], [4.049, 7.706, 20.212], [6.142, 6.312, 18.648], [6.24, 7.871, 14.456], [4.338, 2.363, 18.346], [1.948, 1.545, 15.8], [7.786, 3.915, 12.726], [6.625, 4.0, 13.978], [9.081, 4.151, 13.905], [3.826, 6.129, 18.121], [0.884, 9.055, 16.328], [3.873, 0.534, 20.092], [8.668, 7.728, 11.887], [1.683, 1.732, 17.651], [2.176, 7.911, 14.983], [6.66, 0.479, 15.077], [4.18, 4.06, 15.066], [4.837, 7.603, 18.636], [10.139, 4.293, 9.834], [4.176, 3.188, 13.519], [5.455, 4.206, 16.253], [0.765, 2.372, 14.638], [0.31, 3.935, 14.065], [5.556, 0.559, 16.444], [3.308, 0.749, 14.242]]}, "structure_after_r2SCAN": {"cell_angstrom": [10.5, 10.5, 29.0], "elements": "O Si O O Si O O O O O O O Si Si O O Si Si O O Si O O O O O O Si Si O Si Si O Si Si Si O Si O O O Si Si O O O O O Si Si O O Si Si O O O O O O Si O O O O Si O O O O Si O O O O Hf O O Hf O O O O O O O Hf O O O O O O Hf O O O O Hf O O O Hf Hf O O Hf Hf O O O O O O O O Hf O Hf O Hf Hf O Hf O Hf O Hf O Hf Hf O Hf O O Hf O Hf Hf O O Hf O Hf O O Ti O Ti Ge O O O Ti O O O O Ti Ge Ge O O O O Ge O O", "tags": "111010100010011100000100100111111011000101011111000100100001010010110010122222112211112221212122112212111122211111121222122221212111212122211211111111111111111111111111", "positions_angstrom": [[0.498, 3.803, 12.368], [1.976, 8.043, 11.975], [10.437, 1.828, 10.598], [10.174, 3.996, 5.2], [4.23, 0.865, 10.274], [6.128, 1.006, 5.677], [5.688, 1.529, 10.171], [4.032, 7.667, 8.301], [0.287, 7.834, 7.515], [8.171, 8.088, 7.865], [4.67, 8.689, 14.628], [9.475, 1.37, 5.591], [5.433, 10.312, 6.572], [2.986, 3.223, 9.016], [9.896, 8.597, 9.812], [8.978, 10.323, 11.54], [9.619, 8.668, 8.265], [2.504, 10.096, 6.833], [2.319, 4.42, 5.578], [2.261, 8.677, 6.031], [0.765, 8.012, 5.971], [6.876, 7.023, 9.919], [1.303, 0.606, 6.46], [10.314, 9.224, 5.36], [7.015, 6.879, 15.642], [5.412, 8.695, 6.254], [7.575, 3.194, 5.501], [2.228, 6.195, 14.145], [3.179, 9.302, 14.398], [3.493, 1.315, 11.593], [7.302, 6.701, 11.473], [8.907, 1.297, 10.863], [2.012, 3.57, 10.157], [4.936, 7.294, 6.997], [4.134, 1.51, 13.099], [0.483, 3.345, 10.881], [6.409, 2.52, 7.804], [6.594, 1.3, 8.865], [6.242, 6.45, 7.444], [3.518, 1.748, 8.986], [8.523, 5.543, 8.423], [9.568, 8.82, 11.382], [10.264, 0.127, 6.244], [8.092, 1.174, 9.44], [1.094, 5.162, 14.599], [2.888, 9.093, 12.78], [7.662, 5.117, 11.415], [6.187, 7.017, 12.584], [9.132, 2.937, 5.908], [0.816, 5.0, 5.832], [6.099, 10.469, 8.055], [2.427, 7.994, 10.399], [6.217, 2.586, 6.179], [9.75, 4.507, 8.297], [2.131, 6.538, 12.538], [9.269, 3.171, 7.512], [0.504, 5.069, 7.43], [4.152, 6.164, 6.12], [0.719, 6.55, 5.267], [4.348, 9.773, 10.082], [3.755, 4.588, 6.351], [3.682, 5.566, 14.525], [2.544, 9.824, 8.425], [3.454, 4.271, 7.914], [0.465, 8.607, 12.134], [7.463, 6.754, 8.437], [5.632, 0.94, 13.198], [8.129, 2.37, 11.77], [3.888, 0.28, 6.431], [4.923, 3.544, 5.852], [3.344, 8.736, 9.328], [9.679, 10.195, 7.707], [9.317, 1.812, 18.008], [2.61, 1.832, 21.49], [-0.115, 1.824, 21.685], [4.014, 7.073, 21.98], [2.643, 0.075, 23.441], [7.894, 0.075, 23.441], [10.257, 3.79, 17.919], [1.344, 7.01, 19.775], [10.378, 5.32, 21.689], [7.888, 3.574, 23.456], [1.002, 5.247, 17.728], [7.764, 1.617, 15.013], [2.902, 2.913, 15.79], [8.726, 5.291, 17.679], [9.261, 3.57, 21.98], [2.638, 3.572, 23.45], [0.204, 0.069, 23.5], [8.41, 7.103, 19.71], [2.602, 5.318, 21.493], [6.401, 3.528, 19.77], [7.852, 5.318, 21.495], [7.659, 5.203, 19.452], [7.861, 1.834, 21.494], [-0.115, 8.818, 21.681], [7.047, 2.936, 17.537], [9.965, 7.426, 15.656], [1.352, 1.823, 23.072], [7.891, 7.071, 23.446], [8.706, 9.012, 17.715], [5.45, 7.078, 23.51], [4.918, -0.223, 18.038], [7.583, 3.436, 15.598], [7.328, 9.215, 14.149], [9.754, 3.568, 15.946], [4.014, 3.574, 21.98], [6.603, 1.826, 23.077], [5.131, 8.823, 21.688], [6.037, 8.363, 18.392], [8.998, 0.056, 19.834], [1.223, 3.352, 19.376], [0.906, 8.708, 17.792], [3.711, 3.625, 19.766], [3.683, 8.496, 17.817], [0.2, 7.072, 23.505], [5.093, 3.716, 18.174], [5.454, 0.074, 23.502], [9.266, 7.069, 21.977], [5.447, 3.574, 23.509], [7.667, 9.009, 19.429], [4.02, 0.076, 21.976], [2.639, 7.071, 23.447], [6.598, 5.323, 23.08], [5.136, 1.827, 21.687], [7.753, 1.96, 19.282], [5.128, 5.326, 21.694], [2.259, 8.684, 19.408], [2.609, 8.822, 21.492], [2.223, 5.277, 19.283], [10.313, 0.083, 18.052], [-0.051, -0.235, 15.972], [1.351, 8.819, 23.072], [2.398, 9.869, 15.748], [7.861, 8.822, 21.493], [2.516, 1.776, 19.298], [0.197, 3.57, 23.506], [9.271, 0.07, 21.975], [6.601, 8.823, 23.074], [1.245, 0.067, 19.522], [9.039, 3.68, 19.763], [1.347, 5.318, 23.076], [6.543, 0.3, 19.085], [8.554, 7.148, 16.878], [3.914, 7.094, 19.905], [6.083, 5.771, 18.364], [6.23, 7.803, 14.271], [4.2, 1.784, 18.042], [1.9, 1.378, 15.603], [7.726, 3.851, 12.608], [6.505, 3.826, 13.813], [8.919, 4.21, 13.852], [3.751, 5.516, 17.853], [0.792, 8.695, 16.013], [3.766, -0.065, 19.778], [8.565, 7.653, 11.829], [1.409, 1.487, 17.415], [2.16, 7.716, 14.808], [6.573, 0.322, 14.685], [4.071, 3.901, 14.912], [4.74, 7.022, 18.335], [10.158, 4.256, 9.815], [3.977, 3.087, 13.353], [5.413, 3.885, 16.03], [0.775, 2.099, 14.388], [0.102, 3.747, 14.278], [5.651, 0.175, 16.2], [3.274, 0.616, 14.136]]}, "run_times": ["melt and quench of 2 cells with the learned potential PET-MAD, 64 runs (168 atoms): 2,103 to 5,665 s each on 4 vCPUs (AMD EPYC, Intel Xeon).", "r²SCAN relaxation, 126 runs (168 atoms): 106 to 608 s each on 16 vCPUs (AMD EPYC, Intel Xeon).", "HSE06 single point, 4 runs (168 atoms): 455 to 755 s each on 16 vCPUs (AMD EPYC)."]}